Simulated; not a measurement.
{"formula": "Pr4N2Te3", "space_group": "Pnma", "property": "relaxed structure and formation energy", "method": {"name": "r²SCAN+rVV10", "program": "our DFT code"}, "notes": ["A learned potential took the relaxation's first steps, and DFT finished it. No distortion of lower symmetry was looked for, except any that an order of spins or orbitals brings, so the crystal may be unstable against one.", "The values with spin–orbit coupling rest on a further run, with no atom moved. All the others leave it out. In our tests on six compounds, our DFT code and VASP differed by 0.01 eV per atom on average in the coupling's effect on the formation energy.", "The hull is built from a list of measured and predicted phases of these elements, in the same method. Most of those were relaxed by a learned potential and then loosely by DFT, which in a few left the potential's cell as it was.", "A label such as Pr1 counts that element's sites, in the structure's order.", "The formation energy is relative to double hcp Pr, N₂ molecules and trigonal Te.", "Pr is calculated as trivalent, with its 4f electrons held in the core, so their moment and levels are left out. Its PAW file is pslibrary's, regenerated with an added f projector that was set by agreement with VASP.", "Holding 4f in the core leaves false steps in formation energy from one lanthanide to the next. The energy above the hull mostly cancels these steps. A frozen 4f shell overstates the lanthanides' contraction. In our r²SCAN tests against measured cells, insulators' volumes were typically 2% too large with Pr or Nd and 1 to 2% too small with Dy to Tm, against 0.5% too large with Y, La or Lu.", "Without spin–orbit coupling, a narrow gap in r²SCAN+rVV10 of a compound of Sb, Te, Hg or Tl can be too wide as well as too narrow.", "Its values with spin–orbit coupling are our DFT code's without it, plus the changes that VASP finds in r²SCAN, since our DFT code can't add it with our PAW files that hold 4f electrons in the core."], "structure": {"cell": {"a": 7.423, "b": 11.815, "c": 11.445}, "sites": [["Pr", "4c", 0.0918, 0.25, 0.1602], ["Pr", "4c", 0.2263, 0.25, 0.5304], ["Pr", "8d", 0.147, 0.0502, 0.8898], ["N", "8d", 0.0534, 0.622, 0.9669], ["Te", "4c", 0.4175, 0.25, 0.7732], ["Te", "8d", 0.0661, 0.5788, 0.6354]], "relaxed_in": "r²SCAN+rVV10", "before_relaxation": {"source": "a calculated one from the Materials Project", "space_group": "Pnma", "cell": {"a": 7.465, "b": 11.87, "c": 11.505}, "sites": [["Pr", "4c", 0.0914, 0.25, 0.1585], ["Pr", "4c", 0.2292, 0.25, 0.5316], ["Pr", "8d", 0.1468, 0.0492, 0.8905], ["N", "8d", 0.0529, 0.622, 0.9678], ["Te", "4c", 0.4168, 0.25, 0.7747], ["Te", "8d", 0.0658, 0.5796, 0.6361]]}}, "values": {"formation_energy_eV_per_atom": -1.759, "energy_above_hull_meV_per_atom": 0, "band_gap_eV": 0.97, "gap_is_direct": false, "least_direct_gap_eV": 1.16, "density_g_per_cm3": 6.45, "volume_Å3_per_atom": 27.88, "magnetic_order_without_4f_moments": "none", "formation_energy_with_spin_orbit_eV_per_atom": -1.748, "band_gap_with_spin_orbit_eV": 0.94, "least_direct_gap_with_spin_orbit_eV": 1.13, "dimensions_of_bonding": 3, "is_polar": false, "nearest_neighbours_Å": {"Pr–N": 2.32, "Pr–Te": 3.12}, "neighbours": {"Pr1": "2 N at 2.36 Å (80° apart) and 4 Te (2 at 3.26 and 2 at 3.31 Å) [PrN₂Te₄ trigonal prism]", "Pr2": "2 N at 2.34 Å (80° apart), 6 Te (4 at 3.12 to 3.52 and 2 at 4.24 Å) and 5 Pr (1 at 3.48, 2 at 4.01 and 2 at 4.02 Å)", "Pr3": "2 N at 2.32 and 2.37 Å (82° apart), 5 Te at 3.34 to 3.54 Å and 1 Pr at 3.54 Å", "N": "4 Pr at 2.32 to 2.37 Å", "Te1": "6 Pr at 3.12 to 3.46 Å", "Te2": "7 Pr (6 at 3.26 to 3.54 and 1 at 4.24 Å)"}, "lowest_mixture_of_other_formulas": [{"formula": "Pr3NTe3", "space_group": "Pnma", "share_of_atoms": 0.778, "formation_energy_eV_per_atom": -1.727, "structure_is_by_analogy": true}, {"formula": "PrN", "space_group": "Fm-3m", "share_of_atoms": 0.222, "formation_energy_eV_per_atom": -1.573, "structure_is_from": "the Materials Project"}], "energy_above_that_mixture_meV_per_atom": -67}, "notes_on_the_results": {"notes": ["Through its 2 N and 4 Te, Pr1 shares edges with 11 Pr, and corners with 8 Pr (Pr–Te–Pr 112 to 168°). Through its 2 N and 6 Te, Pr2 shares faces with 6 Pr, edges with 7 Pr, and corners with 8 Pr. Through its 2 N and 5 Te, Pr3 shares faces with 3 Pr, edges with 9 Pr, and corners with 7 Pr.", "Learned potentials relaxed some other structures of this formula and put them higher, and DFT didn't calculate them, so one may still be lower. The nearest are in space groups Pnna and P2_1/c, and are estimated to lie about 20 and 20 meV per atom higher.", "The relaxed crystal is itself among the listed phases, one from the Materials Project, and the Materials Project or the COD lists a sample in its space group.", "No moments survive from a start with parallel spins.", "The band gap is indirect, from Γ to a point near k = (0.33, 0, 0). At their nearest, the two edges' k-points lie 0.28 Å⁻¹ apart. The least direct gap lies at Γ. Here k is in the reciprocal axes of the conventional cell.", "In VASP's r²SCAN, the gap with spin–orbit coupling is 0.97 eV, against 1.01 eV without it."], "on_the_method": {"known_error": "On compounds with a large volume per atom in our tests, it missed measured formation enthalpies by 0.06 eV per atom and volumes by 1.7% on average. Its competing phases and elements may have used any of our builds. Put on one zero, their energies agreed within 0.13 meV per atom in nine of ten, but about one magnetic run in fifty ended in another state."}}, "run_times": {"relaxation_and_ground_state": ["The learned potential PET-OMat, first guess at the structure, which DFT may not use (36 atoms): 9 s on 4 vCPUs (AMD EPYC).", "Our DFT code, r²SCAN+rVV10 single point, 3 runs (36 atoms): from 26 s (12 k-points, spin-polarised) to 35 s (64 k-points) on 16 vCPUs (AMD EPYC), summing to 92 s.", "Our DFT code, r²SCAN+rVV10 relaxation (36 atoms, 24 k-points, 5 steps): 28 s on 16 vCPUs (AMD EPYC).", "Our DFT code, r²SCAN+rVV10 single point with band energies, 2 runs (36 atoms, 24 k-points): 30 s (bands at 15 k-points) and 35 s (bands at 36 k-points) on 16 vCPUs (AMD EPYC)."]}}